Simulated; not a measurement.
{"material": "amorphous Si₅₁La₄₁Al₈ oxynitride with 9% N", "family": "silicate, aluminate and oxynitride glasses", "design": {"Al": 8, "Mg": 0, "Sr": 0, "La": 41, "Y": 0, "Sc": 0, "Ta": 0, "Ti": 0, "nitrogen": 9}, "nominal_atomic_percent": {"Si": 19.03, "La": 15.3, "Al": 2.99, "O": 57.04, "N": 5.64}, "method": "A learned potential (a NEP fitted to r²SCAN) cooled 16 melts of about 401 atoms from 3737 K at 7 K/ps in LAMMPS. Anions were kept from pairing in the melts, and any percentage of N in the name is of the anions. The densities and neighbours are the potential's, at 300 K, over the 16 that stayed amorphous. The mean coordination counts the anions around a cation, which lie within 2.4 Å of Al, 3.2 Å of La and 2.1 Å of Si, or 0.1 Å more for nitrogen. The neighbours are counted in the same way. The rest are means over small cells, which the potential quenched faster. r²SCAN in the DFT code relaxed the atoms without spin, in a cell whose volume the potential had set, and HSE06 was run on the result. A gap lies between a cell's highest filled and lowest empty levels at Γ, so tail and defect states count. The formation energy is from the elements' crystals and O₂ and N₂ molecules, with no correction. The quench is many orders of magnitude faster than any real melt's, and the glass has no hydrogen or pores, so a deposited film may be denser or lighter. This composition may crystallise, unmix or lose nitrogen when it is really melted.", "check_against_measurements": {"summary": "This method's density was compared with 56 measurements on bulk silicate, aluminate and oxynitride glasses, of which 23 were new after the potential's last refit. It was 4% low on average and 11% low at worst, in the only glass with Ta, and a change between two glasses was off by 3.7% (root mean square). Only one glass had Ti, and every one with nitrogen also had Mg, Sr, Sc, Y or La. The number density is the same quantity over the known mean mass, so it has the same errors. No deposited film was compared, and nor was any gap, formation energy or coordination number.", "properties": {"density": {"bar": "met", "least_change_taken_as_resolved": "8%"}, "number density": {"bar": "met", "least_change_taken_as_resolved": "8%"}}}, "density_g_per_cm3": {"mean": 4.29, "standard_error": 0.011}, "atoms_per_nm3": {"mean": 69.219, "standard_error": 0.185}, "mean_coordination": {"mean": 5.345, "standard_error": 0.014}, "formation_energy_ev_per_atom": {"mean": -3.106, "standard_error": 0.008}, "r2scan_gap_ev": {"mean": 3.474, "standard_error": 0.059}, "hse06_gap_ev": {"mean": 4.597, "standard_error": 0.053}, "each_glass_density_g_per_cm3": [4.223, 4.288, 4.35, 4.338, 4.318, 4.284, 4.272, 4.203, 4.27, 4.281, 4.3, 4.312, 4.24, 4.292, 4.374, 4.294], "neighbours": {"Al": {"O": {"number": 3.781, "distance_angstrom": 1.789}, "N": {"number": 0.38, "distance_angstrom": 1.88}}, "La": {"O": {"number": 6.741, "distance_angstrom": 2.578}, "N": {"number": 0.503, "distance_angstrom": 2.706}}, "Si": {"O": {"number": 3.384, "distance_angstrom": 1.643}, "N": {"number": 0.62, "distance_angstrom": 1.71}}}, "small_cells": {"asked": 6, "relaxed": 6, "with_hse06": 6, "whose_relaxation_ended_early": 0, "with_crystalline_order": 0}, "run_times": ["a learned potential's quench at 7 K/ps in LAMMPS, 4 melts to a run, 4 runs (399 to 402 atoms): 3,292 to 3,603 s each on 4 vCPUs (AMD EPYC).", "a learned potential's quench of 6 small cells in LAMMPS (78 atoms): 180 s on 4 vCPUs (AMD EPYC).", "r²SCAN relaxation, 6 runs (78 to 83 atoms): 38 to 142 s each on 16 vCPUs (Intel Xeon).", "r²SCAN single point, 6 runs (78 to 83 atoms): 6 to 15 s each on 16 vCPUs (AMD EPYC, Intel Xeon).", "HSE06 single point, 6 runs (78 to 83 atoms): 23 to 36 s each on 16 vCPUs (Intel Xeon)."]}